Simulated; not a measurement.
{"formula": "NaB3SeO7", "space_group": "P2_1/c", "property": "refractive index and optical absorption", "method": {"name": "r²SCAN by independent particles, moved to HSE06's gap, without excitons, local fields, phonons or spin–orbit coupling", "program": "dft", "known_error": "In our tests on 54 crystals with direct gaps over 1.2 eV, it missed the refractive index measured below the gap by 3% on average, while Abbe numbers were about a quarter too high, and absorption near the edge was often only half the measured."}, "notes": ["The onsets share the error of HSE06's gap. In our tests on 19 crystals other than halides to which it gave over 6 eV, HSE06 missed the measured gap, mostly an edge of absorption, by 0.65 eV on average, and was usually too narrow.", "Coordinates of k are in the reciprocal axes of the conventional cell.", "The remaining notes are on the crystal's structure and ground state.", "The gap in r²SCAN is typically 20 to 30% too narrow, by our tests."], "structure": {"cell": {"a": 4.492, "b": 15.889, "c": 8.665, "beta": 98.53}, "sites": [["Na", "4e", 0.1714, 0.1082, 0.4557], ["B", "4e", 0.0122, 0.2392, 0.7254], ["B", "4e", 0.0134, 0.1817, 0.98], ["B", "4e", 0.174, 0.5947, 0.7498], ["Se", "4e", 0.343, 0.5111, 0.2819], ["O", "4e", 0.0255, 0.5172, 0.7989], ["O", "4e", 0.0578, 0.1911, 0.1393], ["O", "4e", 0.0811, 0.2477, 0.8862], ["O", "4e", 0.0903, 0.6076, 0.5819], ["O", "4e", 0.101, 0.6669, 0.8406], ["O", "4e", 0.3856, 0.5859, 0.1584], ["O", "4e", 0.5001, 0.58, 0.793]], "relaxed_in": "r²SCAN", "starting_structure": "a calculated one from the Materials Project"}, "values": {"refractive_index_at_long_wavelengths": 1.6, "electronic_permittivity": 2.55, "refractive_index_at_589_nm": 1.61, "refractive_index_at_589_nm_by_polarisation": {"nearly perpendicular to the ab plane": 1.57, "at 5° from a": 1.59, "along b": 1.67}, "birefringence_at_long_wavelengths": 0.088, "birefringence_at_589_nm": 0.095, "abbe_number": 52, "onset_of_direct_absorption_at_1_per_μm_eV": 6.14, "onset_above_band_gap_eV": 0.04, "onset_of_direct_absorption_at_10_per_μm_eV": 6.38, "direct_absorption_at_589_nm_per_μm": 0, "efficiency_of_an_ideal_solar_cell_0.5_μm_thick_by_direct_absorption_percent": 0.0}, "ground_state": {"method": "r²SCAN", "program": "dft", "energy_above_hull_meV_per_atom": 0, "magnetic_order": "none"}, "notes_on_the_results": {"notes": ["Every transition is moved up by 1.10 eV, which makes the least direct gap 6.12 eV, as in HSE06. The band gap in HSE06 is 6.10 eV, and without phonons nothing is absorbed between the two.", "The transition across r²SCAN's least direct gap, at a point near k = (0.31, 0.08, −0.23), is weak: its Kane energy 2|p|²/m is 0.08 eV, as a mean over polarisations. Several states lie at each end, and the Kane energy is summed over those at one end. The first transition at that point whose mean Kane energy is 1 eV or more lies 0.31 eV higher.", "Some polarisation reaches 1 per μm at 6.12 eV, and at 6.41 eV all of them do, a spread of 0.29 eV. The first polarisation lies at 26° from a and the last along b, 90° apart.", "Up to 13 eV, the mean ε₂, smoothed by 0.1 eV, has peaks of 1.3 at 6.5 eV, 2.5 at 7.5 eV and 2.4 at 9.8 eV."]}, "run_times": {"this_property": ["HSE06 single point with band energies (48 atoms, 10 k-points, bands at 9 k-points): 64 s on 16 vCPUs (AMD EPYC).", "r²SCAN single point with independent-particle optics (48 atoms, 30 k-points, 287 bands, k·p interpolation between the k-points): 53 s on 16 vCPUs (AMD EPYC).", "r²SCAN single point with independent-particle optics (48 atoms, 30 k-points, 1 k-point for the optics, 87 empty bands): 35 s on 16 vCPUs (AMD EPYC).", "Together these used 41 vCPU-minutes."]}}